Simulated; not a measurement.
{"material": "amorphous SiO₂/largely crystalline HfO₂ with an oxide layer of 75% Ga and 25% Al", "family": "dipole layers between amorphous silica and largely crystalline hafnia", "design": {"dopant": "Al", "codopant": "Ga", "share": 75}, "added_cations_1e14_per_cm2": {"Al": 1.81, "Ga": 5.44}, "method": "Learned potentials made this structure. NEP89 quenched the two films, and PET-MAD relaxed them, and then, with every mass set to 25 u, melted the middle of the stack at 5000 K, held it at 3200 K for 4.5 ps, cooled it to 1400 K in 9 ps and then to 100 K, and relaxed it. r²SCAN at 500 eV (PAW, Γ point, dipole correction) then relaxed it for up to 12 steps, towards 0.12 eV/Å. Atoms tagged 0 stayed where the potentials put them, and those tagged 2 moved as one body. The undoped stacks' and crystalline oxides' values were calculated beforehand in the DFT code, with the same PAW files. A threshold shift is the vacuum step of a blank, which is the same stack with a layer of HfO₂, less this stack's.", "check_against_measurements": "This method missed its check: for six elements, differences between mean shifts were 0.32 V off, where 0.25 was allowed and predicting no change gives 0.44. That supports a large change's direction, and not its size. The other quantities are unchecked. Measured with Al alone, in other stacks: +40 mV for each 10¹⁴/cm² (Suarez-Segovia et al., IEEE Electron Device Letters), and +0.12 V for 0.56 nm of its oxide (Zheng et al., IEEE Transactions on Electron Devices, 2022). No measured shift was compared for Ga.", "limits": "There is no silicon channel, gate metal or fixed charge, and the layer was put at the interface by hand. The potentials have no explicit long-range electrostatics. PET-MAD's energies favour large dipoles more than r²SCAN's do, so it probably exaggerates differences between layers. The slab's free faces can set its gap. The melt's height is fixed by an assumed volume for each oxide, which the added thickness mostly repeats.", "note": "This is one small glass. Its step scatters from glass to glass by 0.6 to 1.2 V, depending on the layer, so only the mean of many is a prediction. A state's shares are as the DFT code divides it among the atoms, and another division would give other shares.", "zero_of_the_shifts": "The blank only adds HfO₂ to HfO₂, which should shift nothing, yet its vacuum step lies 0.26 ± 0.05 V from that of the stack with no layer, for an unknown cause. So the zero of these shifts is unsure by about that much, and those from the blank were mostly more negative than the measured ones.", "threshold_shift_of_all_cells_V": {"mean": 0.098, "standard_error": 0.073, "cells": 128, "mean_from_the_stack_with_no_layer": 0.363}, "r2SCAN": {"vacuum_step_hafnia_less_silica_eV": -2.196, "slab_gap_eV": 3.739, "highest_filled_state_shares": {"O": 0.95, "Si": 0.0, "Hf": 0.05, "Ga": 0.0, "Al": 0.0}, "lowest_empty_state_shares": {"O": 0.41, "Si": 0.0, "Hf": 0.56, "Ga": 0.02, "Al": 0.0}, "threshold_shift_V": 0.827, "largest_force_left_eV_per_angstrom": 0.913, "dopants": {"Al": {"effective_coordination_number": 3.83, "oxygen_bond_angstrom": 1.755, "share_of_its_oxygens_on_Si": 0.38, "share_of_its_oxygens_on_Hf": 0.62}, "Ga": {"effective_coordination_number": 3.83, "oxygen_bond_angstrom": 1.836, "share_of_its_oxygens_on_Si": 0.33, "share_of_its_oxygens_on_Hf": 0.56}}, "Si_O_Si_bridges": 41, "oxygens_on_one_Si": 14, "O_O_bonds": 0}, "structure_from_the_learned_potentials": {"cell_angstrom": [10.5, 10.5, 28.0], "elements": "O O Si O O O O Si Si O O Si O O O Si O O Si Si Si O O Si O O O Si O O Si Si O O O O O Si Si O O O Si Si O O Si O O Si O O O O O O O O O Si O Si Si O O O O Si Si O O Si Hf O O O Hf Hf O O O Hf O Hf O Hf Hf O O Hf Hf O O O O Hf O O O O Hf Hf O Hf Hf O O O O O O O O O Hf Hf Hf Hf O O O O O Hf O O Hf O O O O Hf O O O Hf Hf O O O Hf O O O O Ga O Ga Al O O Ga Al Ga O Ga O O Ga O O O O O", "tags": "10001011101011000110110111110011001110110101000100010101111001010000100011221212111121222222212221121212211211221112122212211111111212221122122111111111111111111111", "positions_angstrom": [[9.336, 2.376, 10.621], [0.514, 7.755, 7.83], [7.578, 5.099, 5.868], [5.448, 2.96, 7.222], [10.3, 0.088, 11.227], [6.96, 9.418, 5.651], [7.107, 9.198, 16.556], [8.44, 3.375, 11.564], [2.501, 0.645, 9.185], [1.35, 4.02, 5.284], [9.701, 0.127, 16.862], [0.034, 3.964, 6.268], [1.14, 1.523, 9.342], [4.107, 9.568, 12.499], [3.249, 5.728, 5.514], [6.077, 6.374, 8.122], [7.47, 6.648, 5.294], [9.761, 6.149, 9.42], [10.148, 1.164, 9.942], [3.808, 7.034, 6.278], [5.615, 2.781, 10.681], [7.0, 3.607, 10.857], [5.039, 7.69, 5.449], [9.669, 0.897, 15.421], [0.656, 6.558, 11.565], [9.667, 0.192, 13.951], [6.071, 1.242, 10.337], [6.966, 7.649, 10.789], [6.71, 7.757, 7.555], [0.316, 5.029, 7.46], [6.194, 10.333, 9.516], [3.694, 9.438, 10.967], [4.504, 6.445, 7.652], [2.979, 3.756, 7.355], [1.627, 0.555, 13.243], [2.766, 0.232, 10.706], [9.249, 4.767, 11.643], [4.164, 3.02, 8.179], [9.642, 6.193, 11.03], [8.185, 2.873, 13.071], [4.05, 3.232, 5.031], [1.916, 6.06, 9.356], [5.555, 2.891, 5.616], [0.263, 10.251, 12.77], [9.461, 0.794, 8.462], [3.743, 1.508, 8.588], [9.966, 0.881, 6.933], [7.185, 9.182, 10.163], [0.534, 10.145, 6.62], [2.902, 4.169, 5.764], [2.411, 9.718, 8.359], [6.366, 6.543, 9.705], [6.595, 4.036, 5.104], [4.642, 2.808, 11.95], [0.008, 2.388, 6.656], [3.641, 7.49, 14.2], [0.79, 8.74, 13.067], [4.789, 9.515, 9.756], [2.79, 8.089, 10.795], [0.559, 6.25, 8.471], [9.084, 4.483, 5.702], [6.824, 9.585, 18.07], [1.488, 8.949, 7.274], [4.757, 3.636, 9.544], [8.576, 0.774, 6.122], [6.12, 1.372, 5.441], [6.996, 5.216, 7.404], [7.029, 0.372, 6.377], [2.139, 6.619, 10.876], [2.605, 8.134, 6.388], [6.599, 0.377, 8.001], [6.583, 7.89, 5.931], [1.973, 2.198, 17.047], [3.045, 9.085, 19.29], [6.589, 5.604, 22.961], [1.67, 0.356, 21.155], [4.282, 3.989, 18.676], [2.781, 9.103, 21.436], [0.481, 1.979, 18.647], [9.447, 3.855, 20.956], [8.772, 3.869, 17.435], [2.05, 5.802, 16.519], [0.474, 1.91, 15.482], [10.104, 3.831, 18.932], [4.147, 2.106, 22.925], [1.743, 8.836, 17.462], [0.195, 0.353, 22.542], [4.2, 0.357, 20.961], [9.396, 2.106, 22.916], [2.784, 2.106, 21.445], [8.031, 5.604, 21.433], [9.394, 5.609, 22.912], [6.59, 9.099, 22.961], [4.168, 2.021, 17.264], [1.338, 2.104, 22.969], [5.446, 0.35, 22.546], [4.198, 3.853, 20.961], [0.265, 9.029, 18.933], [1.155, 6.187, 14.882], [6.916, 3.852, 21.154], [4.277, 7.292, 18.88], [5.444, 7.351, 22.539], [0.739, 7.044, 17.421], [5.445, 3.852, 22.546], [8.033, 2.103, 21.438], [6.21, 3.525, 18.425], [3.139, 5.577, 19.292], [1.667, 3.854, 21.155], [1.337, 4.076, 17.406], [8.318, 5.564, 19.386], [9.445, 7.353, 20.95], [6.917, 0.352, 21.151], [0.379, 5.533, 19.42], [6.68, 3.742, 15.815], [7.378, 2.287, 17.462], [0.192, 3.854, 22.544], [2.93, 9.301, 14.092], [2.781, 5.606, 21.439], [1.337, 5.606, 22.963], [9.449, 0.358, 20.954], [8.518, 6.952, 17.372], [4.195, 7.351, 20.955], [6.59, 2.1, 22.965], [4.086, 0.407, 18.748], [3.203, 2.224, 19.352], [5.953, 7.54, 12.042], [9.832, 0.317, 18.87], [6.224, 0.648, 18.05], [3.855, 10.205, 15.533], [3.228, 7.458, 17.17], [8.263, 1.724, 15.598], [0.192, 7.353, 22.536], [8.098, 9.411, 19.115], [1.664, 7.354, 21.144], [4.147, 9.102, 22.911], [8.031, 9.103, 21.431], [7.286, 5.355, 17.633], [9.108, 7.724, 14.602], [6.915, 7.353, 21.144], [1.339, 9.101, 22.961], [9.834, 7.092, 18.894], [9.396, 9.104, 22.906], [4.145, 5.606, 22.916], [1.809, 3.625, 12.82], [3.952, 4.78, 16.697], [4.444, 1.412, 15.441], [5.781, 1.66, 14.36], [3.522, 4.077, 12.544], [7.189, 2.6, 14.437], [3.307, 5.792, 11.697], [1.321, 8.898, 15.518], [5.304, 5.01, 15.418], [0.315, 7.708, 14.506], [4.58, 6.742, 12.861], [4.781, 5.026, 13.684], [7.825, 7.713, 15.785], [2.288, 0.298, 17.687], [8.422, 1.921, 19.175], [1.609, 2.26, 13.906], [8.458, 7.25, 11.33], [6.469, 6.369, 15.953], [5.631, 5.887, 18.659], [5.475, 8.971, 18.734], [2.897, 2.455, 15.199]]}, "structure_after_r2SCAN": {"cell_angstrom": [10.5, 10.5, 28.0], "elements": "O O Si O O O O Si Si O O Si O O O Si O O Si Si Si O O Si O O O Si O O Si Si O O O O O Si Si O O O Si Si O O Si O O Si O O O O O O O O O Si O Si Si O O O O Si Si O O Si Hf O O O Hf Hf O O O Hf O Hf O Hf Hf O O Hf Hf O O O O Hf O O O O Hf Hf O Hf Hf O O O O O O O O O Hf Hf Hf Hf O O O O O Hf O O Hf O O O O Hf O O O Hf Hf O O O Hf O O O O Ga O Ga Al O O Ga Al Ga O Ga O O Ga O O O O O", "tags": "10001011101011000110110111110011001110110101000100010101111001010000100011221212111121222222212221121212211211221112122212211111111212221122122111111111111111111111", "positions_angstrom": [[9.49, 2.585, 10.43], [0.514, 7.755, 7.83], [7.578, 5.099, 5.868], [5.448, 2.96, 7.222], [10.359, 0.262, 11.15], [6.96, 9.418, 5.651], [7.363, 9.508, 16.392], [8.5, 3.446, 11.393], [2.505, 0.656, 9.144], [1.35, 4.02, 5.284], [10.016, 0.49, 16.729], [0.034, 3.964, 6.268], [1.187, 1.582, 9.236], [4.184, 9.475, 12.365], [3.249, 5.728, 5.514], [6.077, 6.374, 8.122], [7.47, 6.648, 5.294], [9.767, 6.135, 9.418], [10.205, 1.281, 9.848], [3.808, 7.034, 6.278], [5.704, 2.822, 10.632], [7.096, 3.648, 10.613], [5.039, 7.69, 5.449], [9.956, 1.203, 15.276], [0.688, 6.619, 11.54], [9.912, 0.423, 13.853], [6.071, 1.254, 10.335], [7.009, 7.691, 10.768], [6.71, 7.757, 7.555], [0.316, 5.029, 7.46], [6.211, 10.354, 9.502], [3.7, 9.437, 10.84], [4.504, 6.445, 7.652], [2.979, 3.756, 7.355], [1.822, 0.717, 13.096], [2.788, 0.256, 10.669], [9.229, 4.852, 11.678], [4.164, 3.02, 8.179], [9.669, 6.247, 11.02], [8.214, 2.753, 12.796], [4.05, 3.232, 5.031], [1.921, 6.039, 9.334], [5.555, 2.891, 5.616], [0.427, 10.449, 12.639], [9.461, 0.794, 8.462], [3.743, 1.508, 8.588], [9.966, 0.881, 6.933], [7.2, 9.222, 10.151], [0.534, 10.145, 6.62], [2.902, 4.169, 5.764], [2.411, 9.718, 8.359], [6.378, 6.574, 9.708], [6.595, 4.036, 5.104], [4.902, 2.95, 12.014], [0.008, 2.388, 6.656], [3.577, 7.566, 14.211], [0.948, 8.923, 12.868], [4.806, 9.523, 9.661], [2.744, 8.145, 10.652], [0.559, 6.25, 8.471], [9.084, 4.483, 5.702], [7.222, 9.989, 17.903], [1.488, 8.949, 7.274], [4.724, 3.63, 9.564], [8.576, 0.774, 6.122], [6.12, 1.372, 5.441], [6.996, 5.216, 7.404], [7.029, 0.372, 6.377], [2.158, 6.66, 10.819], [2.605, 8.134, 6.388], [6.599, 0.377, 8.001], [6.583, 7.89, 5.931], [2.389, 2.655, 16.853], [3.425, 9.531, 19.05], [7.004, 6.077, 22.733], [2.086, 0.829, 20.927], [4.657, 4.534, 18.545], [3.196, 9.576, 21.209], [0.891, 2.528, 18.477], [9.862, 4.327, 20.729], [9.04, 4.324, 17.135], [2.372, 6.246, 16.154], [0.757, 2.222, 15.316], [10.436, 4.323, 18.631], [4.562, 2.579, 22.697], [2.149, 9.303, 17.13], [0.61, 0.826, 22.314], [4.616, 0.83, 20.733], [9.811, 2.578, 22.688], [3.199, 2.579, 21.218], [8.446, 6.076, 21.205], [9.809, 6.082, 22.684], [7.006, 9.572, 22.734], [4.505, 2.124, 16.96], [1.753, 2.577, 22.741], [5.861, 0.823, 22.318], [4.613, 4.326, 20.734], [0.693, 9.463, 18.694], [1.154, 6.413, 14.696], [7.332, 4.324, 20.926], [4.613, 7.777, 18.646], [5.86, 7.824, 22.312], [1.177, 7.464, 17.218], [5.86, 4.325, 22.319], [8.448, 2.576, 21.211], [6.53, 3.982, 18.081], [3.487, 6.079, 19.106], [2.083, 4.327, 20.928], [1.63, 4.531, 17.075], [8.724, 6.019, 19.177], [9.86, 7.826, 20.722], [7.332, 0.825, 20.924], [0.734, 5.988, 19.179], [6.749, 3.677, 15.441], [7.729, 2.699, 17.205], [0.608, 4.327, 22.317], [2.964, 9.433, 13.932], [3.196, 6.078, 21.211], [1.752, 6.079, 22.735], [9.864, 0.83, 20.726], [8.878, 7.386, 17.129], [4.61, 7.824, 20.727], [7.005, 2.573, 22.738], [4.463, 0.818, 18.537], [3.634, 2.711, 19.075], [6.053, 7.591, 12.059], [10.358, 0.802, 18.67], [6.655, 1.057, 17.885], [3.77, 10.288, 15.51], [3.607, 7.856, 16.934], [8.52, 1.965, 15.394], [0.608, 7.826, 22.309], [8.512, 9.811, 18.92], [2.079, 7.827, 20.917], [4.563, 9.574, 22.684], [8.446, 9.575, 21.203], [7.636, 5.808, 17.514], [9.169, 8.011, 14.268], [7.33, 7.826, 20.916], [1.754, 9.573, 22.734], [10.241, 7.586, 18.628], [9.812, 9.577, 22.679], [4.561, 6.079, 22.689], [1.995, 3.755, 12.597], [4.224, 5.018, 16.548], [4.663, 1.399, 15.235], [6.023, 1.347, 14.21], [3.716, 4.233, 12.441], [7.283, 2.464, 14.187], [3.394, 5.94, 11.633], [1.366, 9.132, 15.294], [5.609, 5.108, 15.256], [0.368, 7.92, 14.285], [4.595, 6.931, 12.832], [4.855, 5.231, 13.619], [8.012, 8.023, 15.568], [2.447, 0.773, 17.612], [8.842, 2.401, 18.933], [1.842, 2.437, 13.74], [8.518, 7.337, 11.277], [6.78, 6.519, 15.756], [5.968, 6.334, 18.528], [5.863, 9.407, 18.585], [3.236, 2.602, 14.929]]}, "run_times": ["melt and quench of 2 cells with the learned potential PET-MAD, 64 runs (164 atoms): 2,758 to 4,999 s each on 4 vCPUs (AMD EPYC, Intel Xeon).", "r²SCAN relaxation, 128 runs (164 atoms): 114 to 558 s each on 16 vCPUs (AMD EPYC, Intel Xeon).", "HSE06 single point, 4 runs (164 atoms): 427 to 525 s each on 16 vCPUs (AMD EPYC)."]}